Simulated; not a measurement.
{"material": "amorphous Ta₀.₆Si₀.₄O₂.₃ on monolayer MoTe₂", "family": "amorphous insulators on monolayer channels", "design": {"channel": "MoTe2", "host": "Ta", "guest": "Si", "share": 0.4, "nitrogen": 0}, "what": "one periodic stack of amorphous Ta₀.₆Si₀.₄O₂.₃ and monolayer MoTe₂, with two interfaces", "formula": "Mo12Ta26H8O103Si17Te24", "method": "A stack is periodic, with one perfect trigonal prismatic sheet of 12 formula units between the two faces of a film of the insulator. The film was melted and quenched alone by the learned potential PET-MAD, with every mass set to 25 u, and four hydrogens on each face, which extra anions balance (two H₂O in an oxide). Restraints kept it within 21 Å, the anions apart, and each hydrogen on an anion near its face. That potential, with D3's dispersion, laid the sheet on the film and set the stack's height. Then r²SCAN+rVV10 relaxed its atoms for up to about eight steps at Γ, and r²SCAN at one other k-point lined up the sheet and the film's middle by the potentials at their atoms. The insulator's edges are medians over 6 cells of the glass alone, which PET-MAD quenched and r²SCAN relaxed. They are from PBE0 with 1/ε∞ of exact exchange, in one snapshot of PET-MAD's zero-point and 300 K vibrations. The sheet is cut from the 2H crystal, as r²SCAN+rVV10 relaxes that. Its edges are the free sheet's in HSE06, each moved as spin–orbit coupling moves r²SCAN's. The code is our DFT code, but for the crystal, the spin–orbit shifts and the glass's ε∞, which are VASP's.", "check_against_measurements": {"summary": "This method failed its check, against 20 barriers for holes by photoemission on MoS₂ and WS₂ of one or more layers. A change of insulator was 1.31 eV off (root mean square), where 0.5 was allowed and predicting no change gives 1.28. The values were 1.0 eV off, and the worst, one each of TiO₂ and ZnO, 2.5 eV. Three changes of channel on silica were 0.95 eV off, against 0.57. Six conduction edges by internal photoemission were from 0.4 eV too low to 1.4 eV too high. These figures are from before hydrogen was tethered to the anions in the melt. The channel's gap, which the barrier for electrons subtracts, is unchecked, as are the density, the permittivity and the bonds.", "properties": {}}, "caveats": ["The barriers rest on the dipoles of the film's faces, which the potential and the assumed amount of hydrogen set, and the standard errors leave that out. The potential feels no long-range field, and nothing keeps a film unpolarised. So a stack's barriers are for the film's middle, between faces whose own can differ by 2 eV. An insulator that is grown on a sheet may meet it quite differently, and its screening of the sheet's gap isn't included.", "A stack has a gap if r²SCAN gives it over 0.3 eV at its one k-point. The others are averaged in, and the mean is unsound if they are the majority.", "By our own rule, a cell is partly crystallised if its cations' strongest Bragg peak is over half a perfect crystal's. Glassy ones have 0.15 to 0.4 of it, and some lie between.", "The hybrid's gaps of these glasses can miss those of real films by about 2 eV either way. Silica's is 9.9 eV against a measured 8.9 (Afanas'ev and Stesmans, 2000).", "The quick quench leaves defects in some films, such as molecules of water, or silicon with under four anions."], "this_stack": {"electron_barrier_ev": 1.064, "hole_barrier_ev": 3.942, "r2scan_gap_at_one_k_point_ev": 1.528}, "mean_of_all_stacks": {"electron_barrier_ev": 0.659, "hole_barrier_ev": 4.347, "percent_with_a_gap": 93.75}, "partly_crystallised": false, "strongest_bragg_peak_of_the_cations": 0.175, "closest_pair_across_without_hydrogen": {"atoms": "Te–O", "angstrom": 3.24}, "hydrogens_on_no_anion": 0, "oxygens_with_two_or_more_hydrogens": 1, "silicons_with_under_four_anions": 0, "quench_ps": 14.4, "structure_from_learned_potential": {"lattice_angstrom": [[12.271, 0.0, 0.0], [-6.135, 10.627, 0.0], [0.0, 0.0, 28.261]], "sites_fractional": [["Mo", 0.1604, 0.6556, 0.0581], ["Te", 0.8269, 0.322, 0.9946], ["Te", 0.8287, 0.3235, 0.1222], ["Mo", 0.3257, 0.9871, 0.0582], ["Te", 0.9941, 0.6558, 0.9944], ["Te", 0.9944, 0.6553, 0.1219], ["Mo", 0.1612, 0.1555, 0.0586], ["Te", 0.8278, 0.8217, 0.9966], ["Te", 0.8288, 0.823, 0.1229], ["Mo", 0.329, 0.4883, 0.058], ["Te", 0.9933, 0.1542, 0.995], ["Te", 0.9954, 0.157, 0.1222], ["Mo", 0.4936, 0.8223, 0.0592], ["Te", 0.1612, 0.4884, 0.9947], ["Te", 0.1618, 0.4878, 0.1206], ["Mo", 0.4944, 0.3229, 0.0588], ["Te", 0.1598, 0.9882, 0.9948], ["Te", 0.1612, 0.989, 0.1223], ["Mo", 0.6608, 0.6558, 0.0594], ["Te", 0.3279, 0.3213, 0.9947], ["Te", 0.3279, 0.3219, 0.1224], ["Mo", 0.8277, 0.9897, 0.0596], ["Te", 0.4955, 0.6569, 0.9952], ["Te", 0.4934, 0.6549, 0.1224], ["Mo", 0.6618, 0.1564, 0.059], ["Te", 0.3278, 0.8217, 0.9947], ["Te", 0.3254, 0.8212, 0.1223], ["Mo", 0.8277, 0.4895, 0.0583], ["Te", 0.4946, 0.1558, 0.9958], ["Te", 0.4922, 0.1536, 0.1214], ["Mo", 0.9952, 0.8224, 0.0589], ["Te", 0.6607, 0.4896, 0.9951], ["Te", 0.6613, 0.4892, 0.1224], ["Mo", 0.9934, 0.3215, 0.0579], ["Te", 0.6604, 0.9894, 0.9959], ["Te", 0.6607, 0.9895, 0.1227], ["O", 0.4413, 0.3855, 0.4913], ["O", 0.9152, 0.9661, 0.7164], ["Si", 0.7165, 0.6124, 0.7619], ["O", 0.7916, 0.7916, 0.4523], ["O", 0.5738, 0.4952, 0.7619], ["O", 0.846, 0.4043, 0.4653], ["O", 0.8876, 0.8078, 0.8808], ["O", 0.3614, 0.4032, 0.8102], ["Ta", 0.3225, 0.5423, 0.3822], ["O", 0.4967, 0.2337, 0.4306], ["O", 0.3559, 0.4031, 0.717], ["Si", 0.1172, 0.8935, 0.2719], ["Ta", 0.4229, 0.2214, 0.4909], ["O", 0.6349, 0.1387, 0.3966], ["O", 0.7826, 0.5989, 0.3368], ["Ta", 0.7898, 0.8544, 0.8409], ["O", 0.8921, 0.4745, 0.3651], ["Ta", 0.1389, 0.3763, 0.5533], ["O", 0.8535, 0.4082, 0.573], ["O", 0.4857, 0.3896, 0.3433], ["O", 0.1066, 0.5753, 0.2164], ["O", 0.0791, 0.464, 0.4176], ["O", 0.7245, 0.9885, 0.4072], ["O", 0.8054, 0.0283, 0.307], ["Ta", 0.3343, 0.0583, 0.8176], ["Ta", 0.1189, 0.6757, 0.5428], ["Ta", 0.8681, 0.9143, 0.4979], ["O", 0.8273, 0.4418, 0.8568], ["O", 0.5888, 0.2605, 0.5217], ["O", 0.7452, 0.9454, 0.5216], ["Si", 0.6765, 0.0303, 0.5283], ["O", 0.1784, 0.8615, 0.556], ["O", 0.9823, 0.6721, 0.5784], ["O", 0.1267, 0.1535, 0.3098], ["O", 0.616, 0.5501, 0.4074], ["O", 0.7284, 0.5231, 0.5141], ["O", 0.1425, 0.7239, 0.7326], ["O", 0.8951, 0.1796, 0.7525], ["O", 0.0028, 0.0464, 0.4681], ["O", 0.761, 0.9381, 0.6324], ["Ta", 0.789, 0.844, 0.6808], ["Si", 0.7415, 0.1244, 0.4256], ["Ta", 0.9957, 0.1155, 0.758], ["Ta", 0.365, 0.9333, 0.5413], ["Si", 0.5523, 0.0989, 0.7391], ["O", 0.309, 0.2056, 0.6613], ["O", 0.9146, 0.9875, 0.8084], ["O", 0.9947, 0.9008, 0.2928], ["O", 0.5972, 0.5166, 0.2742], ["O", 0.12, 0.2176, 0.8055], ["Si", 0.8343, 0.5072, 0.3194], ["O", 0.1239, 0.195, 0.7106], ["O", 0.5383, 0.8944, 0.3211], ["O", 0.2967, 0.7594, 0.5283], ["Ta", 0.2352, 0.7882, 0.3569], ["O", 0.3715, 0.5274, 0.442], ["O", 0.016, 0.3678, 0.6801], ["Ta", 0.6181, 0.5809, 0.3372], ["Si", 0.1374, 0.1787, 0.4742], ["O", 0.3725, 0.0387, 0.4941], ["O", 0.3046, 0.6859, 0.3783], ["Ta", 0.2171, 0.7873, 0.7927], ["O", 0.1007, 0.6107, 0.65], ["O", 0.9282, 0.8492, 0.5407], ["Ta", 0.7564, 0.3885, 0.521], ["O", 0.4669, 0.6044, 0.3488], ["O", 0.6973, 0.7653, 0.337], ["O", 0.9669, 0.0704, 0.2355], ["O", 0.9236, 0.403, 0.7668], ["O", 0.0946, 0.7767, 0.2381], ["Ta", 0.024, 0.8383, 0.6004], ["O", 0.5708, 0.6207, 0.4966], ["Ta", 0.9632, 0.5473, 0.4243], ["Ta", 0.2384, 0.1909, 0.5994], ["Si", 0.7091, 0.0368, 0.6311], ["O", 0.6338, 0.8206, 0.7118], ["Si", 0.435, 0.9606, 0.6525], ["O", 0.0948, 0.7106, 0.3937], ["O", 0.4805, 0.1244, 0.7827], ["O", 0.1859, 0.6786, 0.3011], ["O", 0.2824, 0.1662, 0.8483], ["Si", 0.437, 0.4859, 0.7628], ["O", 0.3133, 0.4901, 0.529], ["O", 0.8779, 0.8023, 0.6348], ["O", 0.3698, 0.9461, 0.383], ["O", 0.3983, 0.0019, 0.6033], ["O", 0.0558, 0.6318, 0.484], ["Ta", 0.8511, 0.292, 0.7106], ["O", 0.7809, 0.1463, 0.6689], ["O", 0.204, 0.896, 0.3151], ["O", 0.5137, 0.1823, 0.3174], ["O", 0.8178, 0.5666, 0.7698], ["O", 0.5666, 0.2991, 0.2168], ["Si", 0.0833, 0.6482, 0.2599], ["O", 0.7183, 0.1228, 0.4829], ["O", 0.7345, 0.7014, 0.8072], ["Ta", 0.7067, 0.6134, 0.4611], ["O", 0.3214, 0.8222, 0.6684], ["O", 0.2227, 0.3336, 0.605], ["O", 0.6827, 0.2269, 0.736], ["Si", 0.2752, 0.2514, 0.7098], ["O", 0.1217, 0.5326, 0.5688], ["O", 0.4532, 0.6238, 0.7638], ["O", 0.8542, 0.6123, 0.4355], ["O", 0.8378, 0.4019, 0.6653], ["O", 0.1052, 0.024, 0.5998], ["O", 0.5606, 0.975, 0.7519], ["Ta", 0.4714, 0.1238, 0.379], ["O", 0.0311, 0.3437, 0.4992], ["O", 0.6354, 0.8466, 0.8144], ["O", 0.142, 0.2189, 0.5298], ["O", 0.3035, 0.9114, 0.848], ["O", 0.497, 0.1596, 0.8707], ["Si", 0.1685, 0.7449, 0.6761], ["Ta", 0.5309, 0.8075, 0.7632], ["O", 0.1638, 0.0241, 0.2412], ["O", 0.2536, 0.1585, 0.465], ["Ta", 0.6934, 0.9159, 0.3447], ["Si", 0.0267, 0.3267, 0.4419], ["O", 0.463, 0.0655, 0.6927], ["O", 0.5267, 0.9481, 0.5306], ["Ta", 0.9832, 0.4418, 0.6273], ["O", 0.3184, 0.147, 0.3675], ["O", 0.2485, 0.3844, 0.3518], ["Si", 0.0561, 0.0454, 0.2701], ["Si", 0.2646, 0.2535, 0.8091], ["O", 0.3005, 0.198, 0.7608], ["Ta", 0.296, 0.2598, 0.3317], ["O", 0.3557, 0.7697, 0.7832], ["Ta", 0.9138, 0.5175, 0.806], ["O", 0.3632, 0.2651, 0.2714], ["O", 0.7173, 0.3848, 0.2967], ["O", 0.1142, 0.8306, 0.6541], ["O", 0.218, 0.9431, 0.7738], ["O", 0.9423, 0.5672, 0.2796], ["O", 0.7271, 0.0997, 0.5785], ["O", 0.748, 0.9158, 0.8965], ["O", 0.0002, 0.3118, 0.5943], ["Si", 0.4241, 0.509, 0.4936], ["O", 0.3582, 0.2024, 0.5585], ["O", 0.89, 0.2268, 0.4193], ["Ta", 0.5453, 0.337, 0.2809], ["O", 0.5596, 0.952, 0.6428], ["O", 0.7495, 0.6901, 0.7133], ["O", 0.1247, 0.2716, 0.4363], ["O", 0.0787, 0.6574, 0.8256], ["H", 0.124, 0.5103, 0.2257], ["H", 0.5379, 0.9529, 0.2985], ["H", 0.8978, 0.0677, 0.2537], ["H", 0.6495, 0.3148, 0.2087], ["H", 0.5765, 0.2252, 0.8582], ["H", 0.4906, 0.1809, 0.9032], ["H", 0.8875, 0.7295, 0.8805], ["H", 0.79, 0.9176, 0.9256]]}, "structure_after_r2scan": {"lattice_angstrom": [[12.271, 0.0, 0.0], [-6.135, 10.627, 0.0], [0.0, 0.0, 28.261]], "sites_fractional": [["Mo", 0.1609, 0.629, 0.0591], ["Te", 0.827, 0.2961, 0.9953], ["Te", 0.8278, 0.2979, 0.123], ["Mo", 0.3247, 0.9597, 0.0591], ["Te", 0.9946, 0.6295, 0.9952], ["Te", 0.9936, 0.6293, 0.1224], ["Mo", 0.1615, 0.1294, 0.0591], ["Te", 0.8291, 0.7967, 0.9972], ["Te", 0.8285, 0.7967, 0.123], ["Mo", 0.3276, 0.4619, 0.059], ["Te", 0.994, 0.1294, 0.9956], ["Te", 0.995, 0.1306, 0.1228], ["Mo", 0.4935, 0.797, 0.0596], ["Te", 0.1608, 0.4624, 0.9954], ["Te", 0.1613, 0.4619, 0.1223], ["Mo", 0.4934, 0.2977, 0.0593], ["Te", 0.1613, 0.9631, 0.995], ["Te", 0.1605, 0.9624, 0.1231], ["Mo", 0.6603, 0.6302, 0.0591], ["Te", 0.3271, 0.296, 0.9952], ["Te", 0.3273, 0.2959, 0.1235], ["Mo", 0.8274, 0.964, 0.0597], ["Te", 0.4936, 0.6305, 0.9956], ["Te", 0.4937, 0.6294, 0.1229], ["Mo", 0.6621, 0.1301, 0.0597], ["Te", 0.3272, 0.7952, 0.9952], ["Te", 0.3257, 0.7948, 0.1235], ["Mo", 0.827, 0.4633, 0.0586], ["Te", 0.4936, 0.1289, 0.9974], ["Te", 0.492, 0.1281, 0.1223], ["Mo", 0.996, 0.7969, 0.0591], ["Te", 0.66, 0.4636, 0.9952], ["Te", 0.6614, 0.4651, 0.1221], ["Mo", 0.9937, 0.2963, 0.059], ["Te", 0.6602, 0.964, 0.9962], ["Te", 0.6608, 0.9633, 0.1236], ["O", 0.446, 0.3996, 0.4937], ["O", 0.8998, 0.9588, 0.7174], ["Si", 0.695, 0.605, 0.752], ["O", 0.7701, 0.806, 0.4517], ["O", 0.5527, 0.4871, 0.7518], ["O", 0.8533, 0.4362, 0.4604], ["O", 0.8812, 0.786, 0.8625], ["O", 0.3485, 0.4029, 0.8051], ["Ta", 0.3111, 0.545, 0.3861], ["O", 0.5066, 0.2526, 0.4323], ["O", 0.33, 0.4013, 0.7118], ["Si", 0.1551, 0.9073, 0.2708], ["Ta", 0.4294, 0.2353, 0.4914], ["O", 0.6498, 0.1657, 0.3988], ["O", 0.7803, 0.6117, 0.3423], ["Ta", 0.7701, 0.8371, 0.836], ["O", 0.9109, 0.5072, 0.3667], ["Ta", 0.1404, 0.3871, 0.5515], ["O", 0.8576, 0.4218, 0.5686], ["O", 0.4967, 0.3966, 0.3473], ["O", 0.0991, 0.5635, 0.2242], ["O", 0.1261, 0.4725, 0.4068], ["O", 0.7368, 0.0143, 0.4144], ["O", 0.8147, 0.0308, 0.3144], ["Ta", 0.339, 0.0586, 0.8222], ["Ta", 0.1288, 0.6852, 0.5407], ["Ta", 0.8648, 0.9241, 0.4966], ["O", 0.8089, 0.432, 0.8498], ["O", 0.5906, 0.2704, 0.5228], ["O", 0.7617, 0.9805, 0.5211], ["Si", 0.6868, 0.0585, 0.5286], ["O", 0.1817, 0.8689, 0.5525], ["O", 0.9855, 0.6791, 0.5728], ["O", 0.1368, 0.1537, 0.3121], ["O", 0.6164, 0.5563, 0.4133], ["O", 0.7287, 0.5299, 0.5125], ["O", 0.135, 0.738, 0.7312], ["O", 0.8943, 0.1908, 0.754], ["O", 0.0121, 0.0411, 0.468], ["O", 0.7504, 0.9362, 0.6296], ["Ta", 0.7783, 0.843, 0.6785], ["Si", 0.7562, 0.1537, 0.4279], ["Ta", 0.9807, 0.1103, 0.7591], ["Ta", 0.371, 0.9459, 0.5399], ["Si", 0.5467, 0.1016, 0.7385], ["O", 0.2892, 0.2005, 0.6581], ["O", 0.8891, 0.989, 0.8101], ["O", 0.032, 0.9026, 0.2974], ["O", 0.5994, 0.5279, 0.2774], ["O", 0.1119, 0.2055, 0.8046], ["Si", 0.8419, 0.5319, 0.3217], ["O", 0.104, 0.1857, 0.7094], ["O", 0.548, 0.9147, 0.3263], ["O", 0.3077, 0.7712, 0.5293], ["Ta", 0.2552, 0.8058, 0.359], ["O", 0.3734, 0.5361, 0.4443], ["O", 0.0124, 0.3707, 0.677], ["Ta", 0.6101, 0.5865, 0.3408], ["Si", 0.1389, 0.1789, 0.473], ["O", 0.3759, 0.0516, 0.4934], ["O", 0.325, 0.7075, 0.3815], ["Ta", 0.2076, 0.7894, 0.7932], ["O", 0.0903, 0.6166, 0.6503], ["O", 0.9058, 0.8379, 0.5378], ["Ta", 0.7592, 0.3958, 0.5169], ["O", 0.4598, 0.6018, 0.3502], ["O", 0.6912, 0.7733, 0.3466], ["O", 0.9677, 0.051, 0.2422], ["O", 0.9202, 0.4172, 0.7611], ["O", 0.1277, 0.7882, 0.2377], ["Ta", 0.0174, 0.8417, 0.5957], ["O", 0.5681, 0.636, 0.5024], ["Ta", 0.9647, 0.5929, 0.4249], ["Ta", 0.228, 0.1934, 0.5953], ["Si", 0.7038, 0.0392, 0.6316], ["O", 0.6301, 0.8239, 0.7121], ["Si", 0.4296, 0.967, 0.652], ["O", 0.1111, 0.7439, 0.3952], ["O", 0.4783, 0.1276, 0.7833], ["O", 0.1824, 0.6788, 0.3083], ["O", 0.2873, 0.1728, 0.8453], ["Si", 0.4182, 0.483, 0.7565], ["O", 0.317, 0.5035, 0.5325], ["O", 0.8792, 0.8123, 0.6323], ["O", 0.3858, 0.9639, 0.3885], ["O", 0.3992, 0.0118, 0.602], ["O", 0.0765, 0.6361, 0.4803], ["Ta", 0.8483, 0.2945, 0.7093], ["O", 0.7808, 0.1426, 0.6709], ["O", 0.2555, 0.9191, 0.3105], ["O", 0.5242, 0.1943, 0.3185], ["O", 0.7985, 0.5653, 0.7652], ["O", 0.5757, 0.3048, 0.2196], ["Si", 0.0901, 0.6546, 0.2636], ["O", 0.7378, 0.1645, 0.4864], ["O", 0.7045, 0.7001, 0.7935], ["Ta", 0.6993, 0.6294, 0.4661], ["O", 0.3139, 0.8282, 0.6662], ["O", 0.213, 0.3365, 0.6039], ["O", 0.6791, 0.2281, 0.7342], ["Si", 0.2557, 0.2486, 0.7063], ["O", 0.1288, 0.5443, 0.5704], ["O", 0.4394, 0.6229, 0.7586], ["O", 0.8701, 0.6623, 0.4403], ["O", 0.8289, 0.3964, 0.6612], ["O", 0.0957, 0.0251, 0.591], ["O", 0.552, 0.9756, 0.7498], ["Ta", 0.4808, 0.14, 0.3803], ["O", 0.0542, 0.3742, 0.493], ["O", 0.615, 0.8444, 0.8151], ["O", 0.1398, 0.2269, 0.5275], ["O", 0.2982, 0.9049, 0.8498], ["O", 0.496, 0.1469, 0.875], ["Si", 0.161, 0.7536, 0.6748], ["Ta", 0.5194, 0.8066, 0.7622], ["O", 0.1837, 0.0348, 0.2414], ["O", 0.2612, 0.1693, 0.4651], ["Ta", 0.6978, 0.9285, 0.3528], ["Si", 0.047, 0.3433, 0.4364], ["O", 0.4565, 0.0711, 0.6923], ["O", 0.5371, 0.9714, 0.5268], ["Ta", 0.9795, 0.4478, 0.6256], ["O", 0.3273, 0.1546, 0.3701], ["O", 0.2584, 0.388, 0.3542], ["Si", 0.0719, 0.0416, 0.2734], ["Si", 0.2598, 0.2513, 0.8051], ["O", 0.2936, 0.2022, 0.7554], ["Ta", 0.3037, 0.2674, 0.3337], ["O", 0.344, 0.7696, 0.7809], ["Ta", 0.8989, 0.522, 0.8022], ["O", 0.3744, 0.279, 0.2739], ["O", 0.7288, 0.4039, 0.3002], ["O", 0.1087, 0.8379, 0.6498], ["O", 0.2201, 0.9519, 0.7771], ["O", 0.947, 0.6014, 0.2814], ["O", 0.7247, 0.1145, 0.5815], ["O", 0.7084, 0.8439, 0.8967], ["O", 0.9941, 0.3206, 0.5889], ["Si", 0.424, 0.5198, 0.496], ["O", 0.3572, 0.2118, 0.5587], ["O", 0.9029, 0.2574, 0.418], ["Ta", 0.5571, 0.3501, 0.282], ["O", 0.5541, 0.9572, 0.6432], ["O", 0.7312, 0.6773, 0.7019], ["O", 0.1215, 0.2637, 0.4337], ["O", 0.0644, 0.6581, 0.823], ["H", 0.1144, 0.4979, 0.2347], ["H", 0.5551, 0.9697, 0.3007], ["H", 0.9046, 0.054, 0.2626], ["H", 0.6544, 0.316, 0.2079], ["H", 0.5758, 0.2208, 0.8669], ["H", 0.4914, 0.1377, 0.9096], ["H", 0.8841, 0.7524, 0.8929], ["H", 0.7504, 0.837, 0.9247]]}, "definitions": "The barrier for holes is the channel's valence edge less the insulator's, and that for electrons is the insulator's conduction edge less the channel's. By our own rule, the glass's valence edge passes over one filled level for every 20 anions, which in oxides usually puts it 0.2 to 0.7 eV under the highest, and with nitrogen can put it further. Its conduction edge passes over up to as many empty levels that are spread over fewer than ten atoms.", "run_times": ["r²SCAN and HSE06 on the channel in our DFT code, 2 runs (3 to 12 atoms): 17 to 235 s each on 16 vCPUs (AMD EPYC, Intel Xeon).", "melt, quench and vibrations of the glass with PET-MAD, 6 runs (99 atoms): 1,942 to 2,043 s each on 4 vCPUs (AMD EPYC).", "r²SCAN relaxation of the glass in our DFT code, 6 runs (99 atoms): 217 to 488 s each on 16 vCPUs (AMD EPYC, Intel Xeon).", "levels of the glass in our DFT code, once with HSE06 and twice with dielectric-dependent PBE0, 6 runs (99 atoms): 219 to 528 s each on 16 vCPUs (AMD EPYC, Intel Xeon).", "melt and quench of the film with PET-MAD, 16 runs (154 atoms): 1,973 to 4,379 s each on 4 vCPUs (AMD EPYC).", "relaxation of the sheet on the film with PET-MAD and D3, 16 runs (190 atoms): 399 to 1,083 s each on 4 vCPUs (AMD EPYC).", "r²SCAN+rVV10 relaxation of the stack in our DFT code, 16 runs (190 atoms): 108 to 1,097 s each on 16 vCPUs (AMD EPYC, Intel Xeon)."]}